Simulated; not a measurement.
{"formula": "FeNb2S4", "space_group": "P-3m1", "property": "altermagnetism and spin splitting", "method": {"name": "r²SCAN+rVV10", "program": "dft", "known_error": "Its classing of a given order agreed with a second analysis for all 137 antiferromagnets in our tests, so it is as sure as the calculated order and structure."}, "notes": ["These values belong to the calculated collinear order, which may well not be the real one, and another order would have others.", "The remaining notes are on the crystal's structure and ground state.", "Without a U, r²SCAN+rVV10 can turn an insulating sulfide or selenide with moments into a metal, as r²SCAN did GaV₄S₈ in our tests, though most such metals had no gap in HSE06 either.", "r²SCAN+rVV10 can give a metal moments that are too large, or that the real one lacks, and can choose the wrong order.", "r²SCAN puts the magnetic metals Cr, Fe and Co too low in energy beside many of their compounds, so this crystal's energy above the hull may be too high."], "caution": "The crystal's structure or ground state is in some doubt; see the notes after the results.", "structure": {"cell": {"a": 3.334, "c": 12.243}, "sites": [["Fe", "1a", 0, 0, 0], ["Nb", "2c", 0, 0, 0.2561], ["S", "2d", "1/3", "2/3", 0.1237], ["S", "2d", "1/3", "2/3", 0.3818]], "relaxed_in": "r²SCAN+rVV10", "starting_structure": "a calculated one from the Alexandria database"}, "values": {"is_altermagnet": false, "largest_spin_moment_within_a_sphere_μB": 3.14}, "ground_state": {"method": "r²SCAN+rVV10", "program": "dft", "energy_above_hull_meV_per_atom": 80, "magnetic_order": "antiferromagnetic"}, "notes_on_the_results": {"notes": ["In the calculated order, spins are parallel out to 12.02 Å, and opposed in all of the Fe–Fe pairs at 12.24 Å and in all at 12.69 Å. The real crystal's pattern can be another.", "It isn't an altermagnet, since a translation takes one spin's atoms to the other's, which makes the two spins' bands the same at every k-point. None of the orders that were searched is one.", "The remaining notes are on the crystal's structure and ground state.", "Learned potentials relaxed some other structures of this formula and put them higher, and DFT didn't calculate them, so one may still be lower."]}}